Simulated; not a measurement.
{"film": "amorphous In–Ga–Zn oxide (In:Ga:Zn = 10:1:1)", "defect": "one added H", "method": "Plane-wave PAW DFT in VASP 6.6.1, with the potentials In_d, Ga_d_GW, Zn, O and H, at 450 eV, in a periodic amorphous cell of about 72 metal atoms, made self-consistent at the one k-point (¼, ¼, ¼). Each run begins with a rough one in PBEsol, which in a charged cell gives a BRMIX warning, as it starts from neutral atoms. Every run is a single point at a structure that r²SCAN relaxed in our DFT code, in a cell that a learned potential had quenched. A defect's structure is a minimum from a search about one site. It needn't be the lowest there, nor its charge the stable one. The cell has one defect for about 100 O, and a uniform background cancels any charge. Its O are matched to the perfect film's by the least movement, which also names any vacant site, and a distance from the defect is from the nearest of that site and its H. r²SCAN and LAK are meta-GGAs, and HSE06 is a screened hybrid. A quadrupole coupling, as NMR sees it, is C_Q = eQV_zz/h, where V_zz is the largest principal value in size of the electric field gradient at the nucleus, with the atoms at rest and no spin. η is that tensor's asymmetry, from 0 to 1, and near 1 the sign of C_Q means little. Q is 2.85783 for ²H, −25.58 for ¹⁷O, 772 for ¹¹⁵In, 107 for ⁷¹Ga and 122 for ⁶⁷Zn, in mb (Pyykkö, Mol. Phys. 116, 1328, 2018), the last good to 8%. The cores are frozen, so their polarisation is left out. The atoms described are any H, any hydroxyl's O, the nearest metal to any H on metal and, where electrons are trapped, the nearby metal or pair of metals whose spheres gain most s electrons in r²SCAN. Beside an H, those must also match the metals that hold the electrons in our DFT code. If that leaves no O or no metal, the most changed one is added, which is that within 4 Å whose 1s level the defect moves most, up or down. In, Ga and Zn count as bonded to O within 2.65, 2.35 and 2.5 Å, and to H within 2.45, 2.2 and 2.25, and H to O within 1.3.", "film's_making": "The film is modelled by 7 cubic, periodic and stoichiometric cells of 177 atoms, with no surface and no hydrogen of their own. A learned potential cooled each from a melt, at 30 K/ps from 1,900 to 700 K, at no pressure. Most compositions were cooled more slowly, but those like this one then tend to crystallise. 1 more of this film's cells was dropped for beginning to crystallise. r²SCAN relaxed the cells to zero pressure, though a cube keeps a shear stress of about 1 GPa, and aged them: it put a vacancy (neutral, and +2) or a proton at each O, or a hydride beside each metal atom, relaxed, undid that and relaxed again, and kept any form that was over 0.04 eV lower with no O–O or metal–metal bond. A wider search can still find lower ones. A sputtered or ALD film isn't made so, and its structure may differ.", "known_errors": "Against PySCF's r²SCAN with all electrons in 11 small molecules, the gradients at In, Ga and Zn were on average 10 to 12% too small with the usual potentials, and 2 to 4% with semicore ones, which free the next s and p shells. With either they were about 4% too small at O, and 3% too large at H. In four cells of amorphous InGaZnO₄, semicore potentials raised In's by 10%, Ga's by 9% and Zn's by 4%. No value here is corrected for that. In five defects' cells with the usual potentials, a cutoff of 600 eV or four k-points moved an element's in r²SCAN by under 1% on average. No larger cell was tried, and no second code has repeated a film.", "lab_check": "Against seven measured couplings of Zn, Ga and O in crystalline oxides and hydroxides, r²SCAN's median miss was 20%, which misses our bar of 15%, LAK's 20% and HSE06's 18%. r²SCAN's were 20 to 26% too small at three Ga, 43% at the one Zn, and up to 17% too large at three O. With semicore potentials, which we tried afterwards, its median miss was 18%. We found none at In or H, or in a film.", "series": "Quadrupole couplings: added H atoms in amorphous In–Ga–Zn oxide (In:Ga:Zn = 10:1:1)", "cell": {"name": "cell 2, site 77", "atoms_with_no_defect": "In60 Ga6 Zn6 O105", "side_Å": 13.31, "film's_density_g/cm³": 6.57}, "charge": "+1", "hydrogen_is": "a hydroxyl", "atoms_within_4_Å_of_the_defect_or_described_below,_by_their_numbers_in_this_cell,_xyz_in_Å": "H 177: 0.00 0.00 0.00; O 77: 0.74 0.56 0.38; O 110: -1.19 -1.00 -0.46; Zn 69: 0.80 -0.50 2.23; In 6: 2.00 0.95 -1.37; Ga 65: -0.40 -2.59 -0.06; In 59: -2.54 0.24 0.80; O 98: 0.20 1.05 -2.61; In 12: 0.15 2.73 0.74; O 74: -1.15 -0.19 2.59; In 51: -1.47 -0.22 -2.45; O 92: 0.49 -2.37 1.54; O 163: -1.72 2.18 1.37; O 145: -2.61 1.17 -1.20; O 107: 1.30 3.03 -1.13; O 157: 3.08 -0.87 -1.54; O 169: 3.15 -0.61 1.62; O 136: 0.91 -3.29 -1.15; O 83: 1.78 2.49 2.06; Ga 64: 3.17 1.27 1.67; O 97: -0.12 -1.37 -3.70; O 113: 3.53 1.80 -0.07", "nuclei": [{"nucleus": "²H of atom 177", "is": "a hydroxyl's H", "neighbours_(and_how_many_O_each_metal_has)": "nearest O at 1.003 and 1.62 Å; its O has Zn at 2.13 Å (5 O), In at 2.20 Å (6 O), In at 2.28 Å (5 O)", "C_Q_MHz": {"r²SCAN": 0.184, "LAK": 0.18, "HSE06": 0.184}, "η": {"r²SCAN": 0.04, "LAK": 0.04, "HSE06": 0.04}}, {"nucleus": "¹⁷O of atom 77", "is": "a hydroxyl's O", "neighbours_(and_how_many_O_each_metal_has)": "Zn at 2.13 Å (5 O), In at 2.20 Å (6 O), In at 2.28 Å (5 O); H at 1.003 Å", "from_the_defect_Å": 1.0, "in_the_perfect_film": "Zn at 1.97 Å (4 O), In at 2.13 Å (6 O), Ga at 2.15 Å (5 O), In at 2.21 Å (5 O)", "moved_from_there_Å": 0.46, "in_the_perfect_film_in_r²SCAN": {"C_Q_MHz": -3.12, "η": 0.81}, "C_Q_MHz": {"r²SCAN": -3.69, "LAK": -3.99, "HSE06": -3.73}, "η": {"r²SCAN": 0.66, "LAK": 0.56, "HSE06": 0.69}}, {"nucleus": "⁶⁷Zn of atom 69", "is": "the most changed metal within 4 Å", "neighbours": "O at 2.01, 2.01, 2.02, 2.13 and 2.43 Å; nearest metal Ga at 3.01 Å", "from_the_defect_Å": 2.42, "in_the_perfect_film": "O at 1.97, 1.99, 2.01 and 2.06 Å; nearest metal Ga at 2.87 Å", "moved_from_there_Å": 0.12, "in_the_perfect_film_in_r²SCAN": {"C_Q_MHz": -5.7, "η": 0.54}, "C_Q_MHz": {"r²SCAN": 13.0, "LAK": 13.3, "HSE06": 13.1}, "η": {"r²SCAN": 0.68, "LAK": 0.69, "HSE06": 0.73}}], "other_atoms_within_4_Å": {"columns": "the atom (and its neighbours), its distance from the defect in Å, C_Q in MHz in the perfect film in r²SCAN, the same here in r²SCAN, LAK and HSE06, and η here in r²SCAN", "rows": ["O 110 (In2Ga) 1.62 5.47 3.67 3.37 3.93 0.54", "In 6 (6 O) 2.61 151 -123 -122 -129 0.95", "Ga 65 (4 O) 2.62 -14.7 11.8 11.8 12.2 0.89", "In 59 (6 O) 2.68 -140 158 155 167 0.71", "O 98 (In4) 2.82 1.96 2.01 1.89 2.06 0.22", "In 12 (5 O) 2.83 264 287 282 301 0.13", "O 74 (In3Zn) 2.84 -1.30 -1.25 -1.19 -1.33 0.41", "In 51 (5 O) 2.86 183 239 236 253 0.70", "O 92 (Ga2Zn) 2.87 4.25 4.43 4.13 4.60 0.28", "O 163 (In3) 3.09 3.75 3.84 3.57 4.04 0.41", "O 145 (In2Zn2) 3.10 2.85 2.93 2.80 3.06 0.39", "O 107 (In4) 3.49 2.66 2.42 2.30 2.49 0.71", "O 157 (In4) 3.55 -2.63 -2.85 -2.69 -2.98 0.51", "O 169 (In2GaZn, was In2Ga) 3.60 4.91 3.55 -3.35 3.75 0.96", "O 136 (In2Ga) 3.60 2.61 2.56 2.39 2.70 0.82", "O 83 (In2Ga) 3.69 3.33 4.34 4.05 4.57 0.58", "Ga 64 (4 O, was 5 O) 3.80 15.2 20.7 20.7 21.2 0.26", "O 97 (In4) 3.95 2.78 2.82 2.64 2.90 0.68", "O 113 (In3Ga) 3.96 -1.67 2.77 2.64 2.85 0.85"]}, "run_times": ["r²SCAN ground state, with core levels and field gradients, in VASP, 2 runs (177 to 178 atoms): 630 to 857 s each on 16 vCPUs (AMD EPYC, Intel Xeon).", "LAK ground state, with core levels and field gradients, in VASP (178 atoms): 1,003 s on 16 vCPUs (Intel Xeon).", "HSE06 ground state, with core levels and field gradients, in VASP (178 atoms): 3,167 s on 16 vCPUs (Intel Xeon)."]}